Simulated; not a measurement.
{"formula": "Ce2NCl3", "space_group": "Ibam", "property": "band gap", "method": {"name": "HSE06, without phonons or spin–orbit coupling", "program": "dft", "known_error": "We have no test on such magnets, and in our tests on 44 magnetic insulators of 3d metals HSE06 missed the measured gap by 0.7 eV on average."}, "notes": ["The remaining notes are on the crystal's structure and ground state.", "r²SCAN+U can choose the wrong magnetic order, or give one to a crystal that really has none."], "caution": "The crystal's structure or ground state is in some doubt; see the notes after the results.", "structure": {"cell": {"a": 6.892, "b": 13.721, "c": 6.112}, "sites": [["Ce", "8j", 0.1756, 0.0935, 0], ["N", "4a", 0, 0, 0.25], ["Cl", "4b", 0.5, 0, 0.25], ["Cl", "8j", 0.1851, 0.8021, 0]], "relaxed_in": "r²SCAN+U (U = 1 eV on Ce)", "starting_structure": "a measured one from the Crystallography Open Database"}, "values": {"band_gap_eV": 3.84, "gap_type": "direct", "valence_top_at": "Γ", "conduction_bottom_at": "Γ", "least_direct_gap_eV": 3.84, "sizes_of_the_largest_moments_within_atomic_spheres_μB": {"Ce": 0.94}}, "ground_state": {"method": "r²SCAN+U", "program": "dft", "energy_above_hull_meV_per_atom": 0, "band_gap_eV": 1.96, "magnetic_order": "antiferromagnetic", "kind_of_order_is_decided_in_this_method": false}, "notes_on_the_results": {"notes": ["The remaining notes are on the crystal's structure and ground state.", "The magnetic order is undecided, since the lowest states are too close to rank with confidence.", "The gap depends on the order: in r²SCAN+U and on the same k-points, another state, with a net moment of 1.0 μB per formula unit, has a gap that is 0.13 eV narrower."]}, "run_times": {"this_property": ["HSE06 single point with band energies (12 atoms, 32 k-points, bands at 4 k-points, spin-polarised): 7.2 min on 16 vCPUs (AMD EPYC)."]}}